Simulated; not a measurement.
{"property": "capture of carriers at a defect's level", "host": "4H-SiC", "formula": "SiC", "space_group": "P6_3mc", "defect": "an interstitial C", "symbol": "C_i", "level": "(+1/0)", "series": ["Capture at the levels of C_i in 4H-SiC", "Capture at the (+1/0) level of C_i in 4H-SiC, alone and with a neighbouring defect", "Capture at the (+1/0) level of interstitials in 4H-SiC", "Capture at the (+1/0) level of interstitial C, in several hosts"], "method": "Every value is calculated by DFT, and not measured, in our plane-wave PAW DFT code. Each is under its method's name: the screened hybrid HSE06; DD-r²SCAN, which is r²SCAN with a share of 1/ε∞ = 0.151 of unscreened exact exchange; the middle-range hybrid HISS; or plain r²SCAN, whose gap is too narrow. The cell has 160 sites, on r²SCAN's lattice, with a shifted 2×2×2 k-mesh and smooth cutoffs centred on 390 eV (HSE06, DD-r²SCAN, HISS and r²SCAN). Each charge's start came from a search of many sites, shapes and spins in r²SCAN and HSE06, on an earlier build. HSE06 relaxed those starts. To find two states that a downhill path joins, one charge's structure is then given the other charge and relaxed. Each method relaxed both states at those spins, and followed each along the line through the minima, with closed shells kept unpolarised. Lower electronic states were searched for at both minima's structures, and not at the other points. The points take a looser SCF tolerance than the default, which moved a test's energy by under 0.2 meV. Where the carrier leaves its orbital on the defect, the difference of the two curves is extended as a straight line. Levels have Kumagai and Oba's correction (Phys. Rev. B 89, 195205), and count from that method's own band edges. The ions beyond the cell are added, as a second vibration that a point charge displaces, to the relaxation energies, Huang–Rhys factors, light, barriers and cross-sections. Cross-sections follow Alkauskas, Yan and Van de Walle (Phys. Rev. B 90, 075202), on each method's anharmonic curves. All take HSE06's electron–phonon coupling with the bands within 26 meV of the edge, uncorrected for the cell's charge, and a point charge's Sommerfeld factor at HSE06's harmonic mean mass. That analysis is by our own code. There is no spin–orbit coupling, dispersion term, vibrational entropy or narrowing of the gap by vibrations.", "lab_check": {"result": "This kind missed most of the marks that were set before it was compared with measurements. Only its levels passed. The figures are HSE06's, mostly for Si, Ge and GaN, and no gate oxide or silicon nitride was checked.", "levels": "Passed in HSE06 and DD-r²SCAN, and missed in the other two. 55 of 57 were found, and missed by 0.13 eV on average (10% of the gap), and by up to 0.67. DD-r²SCAN's missed by 0.13, HISS's by 0.18 and r²SCAN's by 0.28. Differences within a host missed by 0.14 eV, which is 90% of their mean size, though those over 0.2 eV had the right sign in 93% of pairs. The only three in oxides (Ga₂O₃ and ZnO) were all about 0.4 eV too shallow (34 to 71% of their depth). HSE06's gaps of GaN and AlN are 8% too narrow, and the other hybrids' 5 to 16% too wide. Oxides' gaps may be further off.", "relaxation_energies": "Missed. 20 were too large by 0.17 eV on average (53% of the measured mean), as an offset and not a factor, and the other hybrids' were larger still. In GaN about 0.07 eV of that comes from how the measured ones are defined. Changes within a host were good to 28%, and those over 0.1 eV had the right sign in 96% of pairs. Ten phonon energies were 37% too low, largely as they leave out the ions beyond the cell.", "light": "Missed. All 16 energies were too low, by 0.45 eV on average (17%; DD-r²SCAN's missed by 12% and HISS's by 11%) and by up to 1.3 in ZnO, though changes over 0.2 eV within a host all had the right sign. Ten widths in GaN were within 11% on average, but their order was unreliable.", "cross_sections": "Missed badly. 30 of 44 got a value. The 16 that release under three times their relaxation energy were off by a median factor of 10, and by up to 10⁵. The other 14 were off by a median factor of about 6,000, and by up to 10¹⁰ or more, nearly all too low, as were all 7 at attractive centres.", "barriers": "Missed. The cross-sections' own had a value for only 11, which missed by 0.02 eV on average, or as much as their size. Of the 16 classical barriers on the curves, 8 were under 0.1 eV, and the rest were 0.12 to 2.3 eV. So a high barrier or a small cross-section here doesn't show that the real capture is slow."}, "known_error": "A random sample, of 69 levels of 25 defects, was repeated in HSE06 in a cell about twice as large, at one k-point. In gaps over 2 eV the levels moved by 0.3% of the gap on average, the relaxation energies by 1.5% of their mean and the barriers by 5% of theirs. In narrower gaps those were 1.3%, 7% and 27%, the last mostly in a few cases. Cross-sections typically moved under twofold, but at worst by over 10⁵ (in Ge). By the later, fuller set of those repeats, about one in nine distances between the minima, and one in seven Huang–Rhys factors, moved by 10% or more. Searching 26 crossings in all coordinates changed their barriers by about 20% of their mean, and lowered 5 by over 0.1 eV. In a small cell, VASP's HSE06 repeated 172 sums of the two relaxation energies to 0.3% of their mean in the wider gaps, and to 0.5% in the narrower. In one more it ended in another electronic state, and was 55% higher. A barrier that rests on an extended curve is rough. Searching 61 defects again, with three times the random moves, found a lower state at 7 of their 183 stable charges (4%).", "definitions": "Q is the mass-weighted distance along the straight line from the higher charge's minimum (x = 0) to the lower's (x = 1). A charge's relaxation energy is its energy at the other's structure above its own minimum. Its phonon energy is from the cell's curvature along Q about that minimum, and its Huang–Rhys factor counts the phonons in its relaxation. A barrier on the curves is the least classical energy at which the two states meet, with the carrier at its band's edge. Tunnelling or a crossing off the line can make a real activation energy far lower, and a repulsive centre's field adds to it. Marcus's is (released − λ)²/4λ, for the mean relaxation energy λ, where the two are within twofold. A capture is inverted if it releases more than the final charge's relaxation energy. Light's energies are vertical ones, between the level and that band's edge. They're given where they lie in the gap and both charges keep the carrier on the defect, and don't show that it glows. A width is at half height, for a Gaussian. It takes one vibration along the line for all those in the cell, and so is narrower than they would give wherever soft and stiff ones both take part. A cross-section is for direct capture by many phonons alone, into one final structure, and is the coefficient over √(3kT/m), with the density-of-states mass. It leaves out capture through excited or hydrogen-like states, other vibrations, Auger capture and light, so a real one can be far larger. The carrier is taken to be in its band, though many oxides trap holes by themselves. A host's atom between the sites, with an empty site beside it, has sometimes just swung aside by about 1 Å, with its bonds whole. A small v is a vacancy.", "notes_with_values_in_HSE06_unless_they_name_another_method": ["Some of these results are doubtful; see the notes after them."], "band_gap_eV": {"HSE06": 3.14, "DD-r²SCAN": 3.5, "HISS": 3.68, "r²SCAN": 2.61}, "level_above_valence_band_eV": {"HSE06": 1.56, "DD-r²SCAN": 1.6, "HISS": 1.74, "r²SCAN": 1.16}, "distance_between_the_minima_u½Å": {"HSE06": 0.9, "DD-r²SCAN": 0.81, "HISS": 0.82, "r²SCAN": 0.8}, "longest_move_of_an_atom_Å": {"HSE06": 0.08, "DD-r²SCAN": 0.07, "HISS": 0.07, "r²SCAN": 0.07}, "part_of_each_relaxation_energy_from_ions_beyond_the_cell_eV": 0.09, "states": [{"charge": 1, "net_spin_μB": 1, "structure_in_HSE06": "One C lies 0.69 Å from a 4-fold site of C, with 1 C at 1.30 Å and 2 Si at 1.83 Å. Of the host's other atoms, these have drawn apart: Si–C from 1.88 to 2.57 Å and Si–C from 1.88 to 2.60 Å.", "relaxation_energy_eV": {"HSE06": 0.46, "DD-r²SCAN": 0.46, "HISS": 0.5, "r²SCAN": 0.41}, "phonon_energy_meV": {"HSE06": 63, "DD-r²SCAN": 68, "HISS": 71, "r²SCAN": 65}, "Huang_Rhys_factor": {"HSE06": 6.7, "DD-r²SCAN": 6.1, "HISS": 6.6, "r²SCAN": 5.7}}, {"charge": 0, "net_spin_μB": 2, "structure_in_HSE06": "One C lies 0.69 Å from a 4-fold site of C, with 1 C at 1.36 Å and 2 Si at 1.78 Å. Of the host's other atoms, these have drawn apart: Si–C from 1.88 to 2.61 Å and Si–C from 1.88 to 2.57 Å.", "relaxation_energy_eV": {"HSE06": 0.49, "DD-r²SCAN": 0.48, "HISS": 0.53, "r²SCAN": 0.43}, "phonon_energy_meV": {"HSE06": 66, "DD-r²SCAN": 72, "HISS": 75, "r²SCAN": 68}, "Huang_Rhys_factor": {"HSE06": 6.8, "DD-r²SCAN": 6.1, "HISS": 6.6, "r²SCAN": 5.8}}], "electron_capture": {"reaction": "C_i(+1) + e⁻ → C_i(0)", "centre": "attractive", "energy_released_eV": {"HSE06": 1.58, "DD-r²SCAN": 1.9, "HISS": 1.94, "r²SCAN": 1.45}, "barrier_rests_on_an_extended_curve_in": "DD-r²SCAN, HISS and r²SCAN", "Marcus's_barrier_eV": {"HSE06": 0.64, "DD-r²SCAN": 1.1, "HISS": 0.99, "r²SCAN": 0.62}, "emitted_light_eV": {"HSE06": 1.09, "DD-r²SCAN": 1.42, "HISS": 1.41, "r²SCAN": 1.01}, "its_width_at_0_K_eV": {"HSE06": 0.45, "DD-r²SCAN": 0.46, "HISS": 0.49, "r²SCAN": 0.43}, "absorbed_light_that_frees_the_carrier_eV": {"HSE06": 2.04, "DD-r²SCAN": 2.35, "HISS": 2.44, "r²SCAN": 1.86}, "doubts_on_the_cross_section": "In HSE06 the capture releases over three times its relaxation energy, where one vibration gives far too little, and other routes usually take over. An attractive centre often captures much faster through its hydrogen-like states.", "direct_multiphonon_cross_section_at_300_K_cm²": {"HSE06": 2.6e-18, "DD-r²SCAN": 2.1e-20, "HISS": 6.7e-20, "r²SCAN": 4.5e-18}, "its_range_among_the_hybrids_in_decades": 2.1, "in_HSE06": {"coupling_eV_per_u½Å": 0.04, "coupling_taken_at": "C_i(0)", "Sommerfeld_factor_at_300_K": 9.5, "coefficient_at_300_K_cm³_per_s": 5.1e-11, "cross_section_cm²": {"150 K": 3e-18, "450 K": 4.1e-18}, "its_activation_energy_near_300_K_eV": 0.01}}, "hole_capture": {"reaction": "C_i(0) + h⁺ → C_i(+1)", "centre": "neutral", "energy_released_eV": {"HSE06": 1.56, "DD-r²SCAN": 1.6, "HISS": 1.74, "r²SCAN": 1.16}, "barrier_rests_on_an_extended_curve_in": "HSE06 and DD-r²SCAN", "Marcus's_barrier_eV": {"HSE06": 0.62, "DD-r²SCAN": 0.69, "HISS": 0.73, "r²SCAN": 0.32}, "emitted_light_eV": {"HSE06": 1.1, "DD-r²SCAN": 1.15, "HISS": 1.24, "r²SCAN": 0.75}, "its_width_at_0_K_eV": {"HSE06": 0.42, "DD-r²SCAN": 0.44, "HISS": 0.46, "r²SCAN": 0.41}, "absorbed_light_that_frees_the_carrier_eV": {"HSE06": 2.05, "DD-r²SCAN": 2.08, "HISS": 2.27, "r²SCAN": 1.59}, "doubts_on_the_cross_section": "In HSE06 the capture releases over three times its relaxation energy, where one vibration gives far too little, and other routes usually take over. With the coupling at C_i(0) instead, HSE06 gives 2.6e-22 cm².", "direct_multiphonon_cross_section_at_300_K_cm²": {"HSE06": 2.6e-20, "DD-r²SCAN": 2.2e-20, "HISS": 1.3e-20, "r²SCAN": 2.9e-18}, "its_range_among_the_hybrids_in_decades": 0.3, "in_HSE06": {"coupling_eV_per_u½Å": 0.015, "coupling_taken_at": "C_i(+1)", "Sommerfeld_factor_at_300_K": 1.0, "coefficient_at_300_K_cm³_per_s": 2.4e-13, "cross_section_cm²": {"150 K": 2.3e-20, "450 K": 4.6e-20}, "its_activation_energy_near_300_K_eV": 0.02}}, "agreement_between_methods": {"the_level_lies": {"in the gap's lower half": "HSE06, DD-r²SCAN, HISS and r²SCAN"}, "the_lower_barrier_on_the_curves_is": {"the electron's": "HSE06", "the hole's": "DD-r²SCAN, HISS and r²SCAN"}, "the_electron's_capture_is": {"inverted": "HSE06, DD-r²SCAN, HISS and r²SCAN"}, "the_hole's_capture_is": {"inverted": "HSE06, DD-r²SCAN, HISS and r²SCAN"}, "range_of_λ_among_the_hybrids_as_percent_of_its_mean": 10}, "atoms_in_HSE06": {"orbital_that_takes_the_carrier": "By Löwdin's projections at x = 0.5 and one k-point, which can make like atoms differ, it has 54% on C1 (mostly p) and 11% on C2 (mostly p), and 2% on the half of the atoms that is furthest from the defect.", "bonds_and_near_distances_that_change_most_Å_from_+1_to_0": ["C2–Si3 1.841 → 1.782", "C2–C1 1.303 → 1.359", "Si1–C1 1.827 → 1.776", "Si2–C1 1.828 → 1.780", "Si4–C2 1.823 → 1.778", "Si5–C3 1.878 → 1.843"], "columns": "atom | place at x = 0, in Å from the defect's middle | move to x = 1, in Å | moments at x = 0 and 1, in μB | Bader charges likewise", "nearest_atoms": ["C1 | 0.00 0.00 0.00 | 0.04 -0.02 -0.06 | 0.16 0.54 | -1.25 -1.54", "C2 | -0.89 0.55 -0.78 | -0.07 -0.02 -0.01 | 0.39 0.53 | -1.26 -1.51", "Si1 | 1.33 1.20 0.33 | -0.04 -0.03 0.01 | 0.05 0.10 | 2.89 2.90", "Si2 | -0.43 -1.73 0.39 | 0.05 0.03 -0.05 | 0.05 0.10 | 2.89 2.90", "Si3 | -2.26 1.25 0.22 | 0.02 0.02 -0.02 | 0.04 0.10 | 2.88 2.90", "Si4 | -0.55 0.35 -2.56 | -0.04 -0.03 0.04 | 0.06 0.12 | 2.88 2.89", "C3 | 1.09 -2.44 -0.40 | 0.03 -0.05 0.00 | 0.00 0.03 | -2.82 -2.86", "Si5 | 1.07 -4.21 0.23 | 0.01 -0.01 0.00 | 0.00 0.01 | 2.87 2.88"]}, "curves_in_HSE06": {"columns": "x | Q in u½Å | the cell's energy in eV above its own minimum, of C_i(+1) | of C_i(0). Brackets mark a point that the curve leaves out, as one charge's electrons are changing their state there or before it, and a dash one that wasn't obtained.", "points": ["-2.74 | -2.45 | 2.567 | –", "-1.96 | -1.76 | 1.381 | (2.860)", "-1.26 | -1.13 | 0.591 | 1.873", "-0.61 | -0.54 | 0.140 | 1.003", "0.00 | 0.00 | 0.000 | 0.403", "0.25 | 0.22 | 0.024 | 0.230", "0.50 | 0.45 | 0.094 | 0.103", "0.75 | 0.67 | 0.211 | 0.026", "1.00 | 0.90 | 0.373 | 0.000", "1.58 | 1.42 | 0.916 | 0.144", "2.18 | 1.95 | (1.726) | 0.603", "2.80 | 2.50 | (2.822) | 1.399", "3.45 | 3.09 | – | 2.594"]}, "host_crystal": {"primitive_cell_Å": ["3.0779 0.0000 0.0000", "-1.5390 2.6655 0.0000", "0.0000 0.0000 10.0772"], "supercell_matrix": [[0, 4, 0], [2, -1, -1], [-5, -2, 0]], "nearest_image_Å": 12.3, "means_over_directions_in_r²SCAN": {"optical_permittivity": 6.64, "static_permittivity": 10.0, "mean_longitudinal_optical_phonon_meV": 121}, "masses_of_one_band_and_valley_in_HSE06": {"electron": {"density_of_states": 0.35, "harmonic_mean": 0.34}, "hole": {"density_of_states": 1.6, "harmonic_mean": 0.68}}}, "notes_on_the_results": {"notes_with_values_in_HSE06_unless_they_name_another_method": ["In the search for starts C_i(0) had another spin within 0.1 eV, so its spin is undecided."]}, "run_times": ["HSE06 relaxation and search for lower electronic states in our DFT code, 3 runs (161 atoms): 25 to 32 s each on one H200.", "HSE06 in our DFT code: both charges' relaxations, the points of both curves, and the searches for lower electronic states (161 atoms): 190 s on one H200.", "HSE06 relaxation of the perfect supercell, and band edges in the primitive cell, in our DFT code (160 atoms): 12 s on one H200.", "HSE06 electron–phonon couplings with the band edges in our DFT code (161 atoms): 108 s on one H200.", "DD-r²SCAN in our DFT code: both charges' relaxations, the points of both curves, and the searches for lower electronic states (161 atoms): 216 s on one H200.", "DD-r²SCAN relaxation of the perfect supercell, and band edges in the primitive cell, in our DFT code (160 atoms): 15 s on one H100.", "HISS in our DFT code: both charges' relaxations, the points of both curves, and the searches for lower electronic states (161 atoms): 282 s on one H200.", "HISS relaxation of the perfect supercell, and band edges in the primitive cell, in our DFT code (160 atoms): 33 s on one H200.", "r²SCAN in our DFT code: both charges' relaxations, the points of both curves, and the searches for lower electronic states (161 atoms): 532 s on 32 vCPUs (AMD EPYC).", "r²SCAN relaxation of the perfect supercell, and band edges in the primitive cell, in our DFT code (160 atoms): 17 s on 32 vCPUs (AMD EPYC)."]}